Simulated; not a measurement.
{"formula": "AgCrTeO6", "space_group": "Cc", "property": "magnetic ordering temperature, exchange couplings and magnons", "method": {"name": "r²SCAN linear response, with a classical Monte Carlo", "program": "The DFT code and UppASD 6.0.2"}, "notes": ["These values belong to the calculated collinear order, which may well not be the real one, and another order would have others.", "The spins are turned slightly, with all the electrons free to relax, and the energy is mapped on E = −Σ J e·e over pairs of unit vectors, so a positive J favours parallel spins.", "The model leaves out anisotropy, which can hold a collinear order against a small gain.", "The Curie–Weiss temperature is much rougher than an ordering temperature, and can have the wrong sign where couplings compete.", "A coupling's neighbours are the number of such pairs that an atom of its first site has, on average.", "An element's sites are numbered as they come in the structure.", "The values leave out spin–orbit coupling.", "The remaining notes are on the crystal's structure and ground state.", "r²SCAN can choose the wrong magnetic order, or give one to a crystal that really has none."], "caution": "Some of these results are doubtful; see the notes after them.", "values": {"neel_temperature_K": null, "mean_field_temperature_K": null, "curie_weiss_temperature_K": -71, "model_keeps_the_order": false, "magnon_bandwidth_meV": null, "mean_spins_with_what_they_induce_μB": {"Ag": 0.73, "Cr": 1.89}, "chief_couplings": [{"pair": "Ag–Cr", "distance_Å": 3.63, "neighbours": 1, "spins": "opposed", "J_meV": -7.2}, {"pair": "Ag–Cr", "distance_Å": 3.63, "neighbours": 1, "spins": "parallel", "J_meV": 1.5}, {"pair": "Ag–Cr", "distance_Å": 3.8, "neighbours": 1, "spins": "opposed", "J_meV": -14.6}, {"pair": "Ag–Cr", "distance_Å": 3.86, "neighbours": 1, "spins": "parallel", "J_meV": -4.0}, {"pair": "Ag–Cr", "distance_Å": 3.9, "neighbours": 1, "spins": "opposed", "J_meV": -2.3}, {"pair": "Ag–Cr", "distance_Å": 3.97, "neighbours": 1, "spins": "parallel", "J_meV": -1.6}, {"pair": "Cr–Cr", "distance_Å": 5.1, "neighbours": 2, "spins": "parallel", "J_meV": -2.6}, {"pair": "Cr–Cr", "distance_Å": 5.1, "neighbours": 4, "spins": "parallel", "J_meV": 2.2}, {"pair": "Ag–Ag", "distance_Å": 6.79, "neighbours": 2, "spins": "opposed", "J_meV": -8.5}]}, "structure": {"cell": {"a": 5.096, "b": 8.84, "c": 9.589, "beta": 93.42}, "sites": [["Ag", "4a", 0, 0.0018, 0], ["Cr", "4a", 0.0032, 0.3528, 0.2467], ["Te", "4a", 0.002, 0.3062, 0.7463], ["O", "4a", 0.1439, 0.4751, 0.8529], ["O", "4a", 0.1941, 0.1589, 0.8593], ["O", "4a", 0.1941, 0.2186, 0.354], ["O", "4a", 0.3037, 0.3389, 0.1313], ["O", "4a", 0.3068, 0.2781, 0.6369], ["O", "4a", 0.362, 0.0254, 0.1374]], "relaxed_in": "r²SCAN", "starting_structure": "a calculated one from the Open Quantum Materials Database"}, "ground_state": {"method": "r²SCAN", "program": "dft", "energy_above_hull_meV_per_atom": 59, "magnetic_order": "antiferromagnetic"}, "notes_on_the_results": {"notes": ["In this calculation it is an insulator, with a gap of 0.38 eV. That is judged on a k-mesh, between whose points so narrow a gap may close. The moment on O2 (0.10 μB) counts as induced, and not as a spin. Induced moments are by Hirshfeld's partitioning. Divalent silver is like divalent copper, for which KCuF₃ came out over four times too warm, and it has hardly been tested here.", "All of one atom's couplings add up to: Ag +40.4, Cr +24.3 meV. In such a sum each counts as positive where it favours this order. The model fades them out between 7 and 14 Å, and each sum is of the faded ones, though the chief couplings are given whole. In the model, parallel spins lie 33 meV per spin above this order, with the structure held.", "Cooled in UppASD, the model ends in a spiral or canted state, 1.9 meV per spin below this order. That gain is 10.7% of the cooled state's energy. In that state the Ag–Cr pairs at 3.63 Å that are opposed in this order have a mean cosine of −0.62, and the Ag–Cr pairs at 3.86 Å that are parallel in this order have a mean cosine of −0.78.", "In a classical Monte Carlo (UppASD) the cooled state orders at 78 K, against 141 K in mean field. Since that state isn't the collinear order that was calculated, neither of its temperatures is given as a value. Couplings from small turns may not hold so far from the calculated order, so they suggest only that turning some spins would lower it.", "The response is on a k-mesh of 147 points, with a smearing of 0.05 eV.", "With the same couplings, quantum spins that all had one S would have mean-field and Curie–Weiss temperatures (S + 1)/S times as large as these classical ones. But the model's moments differ in size, and if the real spins do too, no such factor holds.", "For Cr, Mn, Fe and Ni, r²SCAN's couplings are usually too strong (judging by Alaei et al., arXiv:2504.15764). Classical spins order too low, which partly hides that in the temperature.", "The remaining notes are on the crystal's structure and ground state.", "The crystal's relaxation began in space group P-31c with 18 atoms in the primitive cell, and didn't keep that symmetry.", "Without a U, the gap in r²SCAN of a compound with moments on an open d shell can be several times too narrow."]}, "run_times": {"this_property": ["r²SCAN single point (18 atoms, 75 k-points, spin-polarised, light settings): 16 s on 16 vCPUs (AMD EPYC).", "r²SCAN single point with exchange couplings (18 atoms, 147 k-points, spin-polarised): 4.8 min on 16 vCPUs (Intel Xeon).", "UppASD, classical Heisenberg Monte Carlo temperature scan with the model's ground state (4 spins and 434 couplings per cell, supercells of some thousands of spins): 2.5 min on 2 vCPUs (AMD EPYC).", "Together these used 85 vCPU-minutes."]}}